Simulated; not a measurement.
{"formula": "HfPd2Cu", "space_group": "P4/mmm", "property": "Bader charges", "method": {"name": "r²SCAN, with Bader's analysis of the density", "program": "our DFT code", "known_error": "In our tests on over 100 crystals, our DFT code's and VASP's mean charges of an element differed by 0.01 e in the median, and by about 0.3 e at most, in perchlorates, where our DFT code's match a calculation with all the electrons."}, "notes": ["A Bader charge is not an oxidation state: in a salt it's usually smaller, and in an alloy it also counts how the atoms share the space.", "Our own script averages the atoms' charges, and gives any maximum of the density on a bond between two like atoms of a non-metal or metalloid to those atoms.", "Electrons between the atoms, as in an electride, count as an atom's unless the density has a maximum there.", "The values leave out spin–orbit coupling."], "caution": "The crystal's structure or ground state is in some doubt; see the notes after the results.", "structure": {"cell": {"a": 3.345, "c": 5.587}, "sites": [["Hf", "1a", 0, 0, 0], ["Pd", "2h", 0.5, 0.5, 0.2613], ["Cu", "1b", 0, 0, 0.5]], "relaxed_in": "r²SCAN", "starting_structure": "a calculated one from the Alexandria database"}, "values": {"mean_charges_e": {"Hf": 1.78, "Pd": -0.89, "Cu": -0.01}, "mean_basin_volumes_Å3": {"Hf": 12.7, "Pd": 18.5, "Cu": 12.8}}, "ground_state": {"method": "r²SCAN", "program": "our DFT code", "energy_above_hull_meV_per_atom": 90, "magnetic_order": "none"}, "notes_on_the_results": {"notes": ["The remaining notes are on the crystal's structure and ground state.", "Another structure of this formula, one from OQMD in space group I4/mmm, lies 69 meV per atom below the crystal."]}, "run_times": {"this_property": ["Our DFT code, r²SCAN single point with Bader charges (4 atoms, 3,200 k-points): 43 s on 4 vCPUs (Intel Xeon)."]}}